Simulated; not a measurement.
{"formula": "Rb2Na2ThTe4", "space_group": "C2/m", "property": "refractive index and optical absorption", "method": {"name": "r²SCAN+rVV10 by independent particles, moved to HSE06's gap, without excitons, local fields, phonons or spin–orbit coupling", "program": "dft", "known_error": "In our tests on 54 crystals with direct gaps over 1.2 eV, it missed the refractive index measured below the gap by 3% on average, while Abbe numbers were about a quarter too high, and absorption near the edge was often only half the measured."}, "notes": ["If p, d or f levels of Te form a band edge, spin–orbit coupling mixes them, which can brighten a weak or forbidden transition, though not one that parity forbids, and can shrink the spread between polarisations.", "The onsets share the error of HSE06's gap. In our tests on 150 semiconductors to which it gave 1 to 4 eV, HSE06 missed the measured gap by 0.3 eV on average, and was up to about 1 eV too narrow in ionic ones.", "The remaining notes are on the crystal's structure and ground state.", "The gap in r²SCAN+rVV10 is typically 20 to 30% too narrow, by our tests.", "With spin–orbit coupling a gap in r²SCAN+rVV10 is usually too narrow, so it needn't be nearer the real one than the gap without."], "caution": "Some of these results are doubtful; see the notes after them.", "structure": {"cell": {"a": 17.477, "b": 4.735, "c": 8.669, "beta": 111.36}, "sites": [["Rb", "4i", 0.1365, 0, 0.5634], ["Na", "4i", 0.3182, 0, 0.0208], ["Th", "2a", 0, 0, 0], ["Te", "4i", 0.1919, 0, 0.1941], ["Te", "4i", 0.4938, 0, 0.2429]], "relaxed_in": "r²SCAN+rVV10", "starting_structure": "a calculated one from the Alexandria database"}, "values": {"refractive_index_at_long_wavelengths": 2.35, "electronic_permittivity": 5.52, "refractive_index_at_589_nm": 2.65, "refractive_index_at_589_nm_by_polarisation": {"at 11° from c": 2.55, "at 32° from a": 2.63, "along b": 2.76}, "birefringence_at_long_wavelengths": 0.121, "birefringence_at_589_nm": 0.207, "abbe_number": null, "onset_of_direct_absorption_at_1_per_μm_eV": 2.33, "onset_above_band_gap_eV": 0.24, "onset_of_direct_absorption_at_10_per_μm_eV": 2.98, "direct_absorption_at_589_nm_per_μm": 0.11, "efficiency_of_an_ideal_solar_cell_0.5_μm_thick_by_direct_absorption_percent": 15.2}, "ground_state": {"method": "r²SCAN+rVV10", "program": "dft", "energy_above_hull_meV_per_atom": 38, "magnetic_order": "none"}, "notes_on_the_results": {"notes": ["Every transition is moved up by 0.26 eV, which makes the least direct gap 2.09 eV, as in HSE06. That is also its band gap.", "The transition across r²SCAN+rVV10's least direct gap, at Γ, is weak: its Kane energy 2|p|²/m is 0.14 eV, as a mean over polarisations. The first transition at that point whose mean Kane energy is 1 eV or more lies 0.77 eV higher.", "Some polarisation reaches 1 per μm at 2.24 eV, and at 2.94 eV all of them do, a spread of 0.70 eV. The first polarisation lies along b and the last nearly perpendicular to the bc plane, 90° apart.", "Up to 9 eV, the mean ε₂, smoothed by 0.1 eV, has peaks of 9.8 at 3.6 eV and 8.2 at 5.6 eV.", "Light of 589 nm lies above the direct gap, so the index there is the real part of a complex one, which we haven't tested and which can change fast with the wavelength. The mean index rises by 0.2453 from 656 to 486 nm, for an Abbe number of 6.7, which doesn't count, since the crystal absorbs at or near those wavelengths.", "Sunlight (AM1.5G) offers 12.7 mA/cm² above the band gap of 2.09 eV, of which a film 500 nm thick on a mirror, with no reflection at its front, absorbs 9.3. With only the radiative loss of a perfect absorber with that gap, a film's efficiency would be 15.2%.", "Spin–orbit coupling, which is left out, narrows the least direct gap by 0.16 eV, and may move the onsets by as much. The absorption at 589 nm could then be much stronger."]}, "run_times": {"this_property": ["HSE06 single point with band energies (9 atoms, 36 k-points, bands at 5 k-points): 18 s on 16 vCPUs (Intel Xeon).", "r²SCAN+rVV10 single point with independent-particle optics (9 atoms, 60 k-points, 30-point k-mesh for the optics, 125 bands, k·p interpolation between the k-points): 67 s on 4 vCPUs (Intel Xeon).", "r²SCAN+rVV10 single point with independent-particle optics (9 atoms, 60 k-points, 1 k-point for the optics, 32 empty bands): 41 s on 4 vCPUs (Intel Xeon).", "Together these used 12 vCPU-minutes."]}}